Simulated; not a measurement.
{"formula": "PtV2Se6", "space_group": "C2/m", "property": "band gap", "method": {"name": "HSE06, without phonons or spin–orbit coupling, but for the values that name the coupling", "program": "dft", "known_error": "In our tests HSE06 closed several narrow gaps, of up to 0.3 eV, and an optical one of 0.75 eV. A zero can also be false where the real crystal has a lower symmetry."}, "notes": ["The calculation keeps the crystal's symmetry, so it could miss a gap that needs orbitals or charges to order, or atoms to pair."], "structure": {"cell": {"a": 12.434, "b": 3.208, "c": 10.193, "beta": 116.08}, "sites": [["Pt", "2a", 0, 0, 0], ["V", "4i", 0.3239, 0, 0.7088], ["Se", "4i", 0.0087, 0, 0.2446], ["Se", "4i", 0.2183, 0, 0.1319], ["Se", "4i", 0.3338, 0, 0.4564]], "relaxed_in": "r²SCAN+rVV10", "starting_structure": "a calculated one from the Alexandria database"}, "values": {"band_gap_eV": 0.0, "band_gap_with_spin_orbit_eV": 0.0}, "ground_state": {"method": "r²SCAN+rVV10", "program": "dft", "energy_above_hull_meV_per_atom": 89, "band_gap_eV": 0.0, "band_gap_with_spin_orbit_eV": 0.0, "magnetic_order": "none"}, "notes_on_the_results": {"notes": ["The valence and conduction bands overlap, by at least 0.37 eV.", "When HSE06 is made self-consistent with spin–orbit coupling, any gap is still under 0.05 eV."]}, "run_times": {"this_property": ["HSE06 single point with band energies (9 atoms, 108 k-points, bands at 10 k-points): 47 s on 16 vCPUs (Intel Xeon).", "HSE06 single point (9 atoms, 108 k-points): 49 s on 16 vCPUs (Intel Xeon).", "HSE06+SOC single point with band energies (9 atoms, 108 k-points, bands at 3 k-points): 5.2 min on 32 vCPUs (Intel Xeon).", "Together these used 3.2 vCPU-hours."]}}